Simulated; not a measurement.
{"series": "Guests put into the same voids of amorphous TaN, in which only the guest changes", "guest": "Cu", "host": "amorphous TaN", "what": "One extra Cu atom, put in turn into each cell's roomiest void and the roomiest that lies 4.5 Å or more from that, and the lowest way that was found out of the place in which it comes to rest. That can be the site of a host atom, which it has pushed away. These are single hops, often uphill or with neighbours moving too, and not a path across the film.", "method": "Plane-wave PAW DFT in our DFT code, in neutral cells at the host's own lattice, with a Gaussian smearing of 0.1 eV and no vibrational terms. r²SCAN relaxed the atoms to about 0.025 eV/Å, and ran climbing-image elastic bands to 0.06, at the one k-point (¼, ¼, ¼) and without the program's default test that a top has only one unstable direction. Its energies are single points with a search for lower electronic states, on a shifted 2×2×2 mesh, with a smooth cutoff centred on 510 eV, and are extrapolated to no smearing. PBEsol and RPBE have the same structures, scaled to the host's volume in that functional, with no relaxation or search of their own, so a very low barrier can come out negative. They start from r²SCAN's state, or for a foreign guest from V to Ni afresh, with a moment on it.", "search": "The learned potential PET-MAD-S 1.6 let the guest fall, up to six times, to any lower state that it found within 2 Å or behind a barrier under 0.3 eV. It then pulled it in up to 16 directions until it rested in a well 2 Å or more away, and relaxed up to six of those paths. r²SCAN ran up to four of the lowest. From r²SCAN's start, the learned potential PET-MAD then made bands to up to 32 points around the guest, and r²SCAN ran up to three of the lowest. Where r²SCAN met a lower start, both searches proposed again from there, for up to six rounds in all. r²SCAN's lowest band from the last start that moves the guest 1.8 Å or more is given, with any that ends in a well preferred.", "definitions": "The solution energy is the cell's with the guest, less the host's and that of an atom of the guest's element. Where the host relaxed to a lower state once the guest was taken out, that state is the reference (host_settled_by_eV). The barrier is the path's top over its start, and the top over the element is the sum of those two. Any settling of the glass along the path counts in its top and end. An element's reference is its crystal, relaxed in each functional: face-centred cubic Cu. A rate is (kT/h) exp(−barrier/kT), with that prefactor assumed, for a guest that is already at the start. It ignores the hop back, and so is no rate of diffusion. Neighbours lie within 0.45 Å of the sum of the two covalent radii. Charges and volumes are Bader's, and are null where the program warned of unstable basins at or beside the guest, and for Be, whose charges proved erratic. Moments are Hirshfeld's, and in a host that is otherwise no magnet a small one on the cell alone may be an artefact. atoms_near lists those within 3.6 Å of the guest, by their x, y and z from it in Å. band is at the one k-point, and gives each image's distance of the guest from its start in Å, and its energy in eV. Of the other bands, an unfinished one was usually stopped as too high, so its top is no saddle, and one to no well ends under 0.05 eV below its top. band's_warnings are the program's own codes. estimated_change_at_a_relaxed_volume_eV comes from the pressures and the bulk modulus, and isn't included in any value.", "lab_check": "This missed its check. It rests on three loose measurements of Cu's activation energy, with a mark of 25% on average. The last probably includes the energy of solution, and our mean top over the element is 58% under it. We found no value that we could use for amorphous Ta–N, Ta–Si–N, Ti–Si–N, W–N or a carbide. In 32 scored cases in metallic glasses the same barrier was on average 53% off, and too low in all. So these single hops' barriers and rates shouldn't be taken for those of long-range diffusion. No solution energy was checked.", "known_errors": "Sites differ, so in nitrides and carbides a case's mean solution energy has a standard error of about 0.24 eV (34% of its typical size), and its mean barrier one of 0.23 eV (18%). In other hosts those are 0.16 eV (26%) and 0.18 eV (16%). A missed path leaves a barrier too high, and a missed site leaves a solution energy too high and usually its barrier too low. A settling of the glass that no run exposed counts as binding, and leaves a solution energy too low. The later rounds of the search lowered the first round's top by over 0.1 eV in 161 of 791 voids. In 5% of hops the motion across the top is chiefly the host's, so the barrier of the guest's own step may differ. In 15 cases, a search twice as hard from another seed moved 90 solution energies by a mean of 0.24 eV (31% of their mean size): 22 down and 14 up by over 0.1 eV, and at worst by 2.0. It moved 88 barriers by a mean of 0.29 eV (22% of their mean size): 22 down and 24 up by over 0.1 eV, and at worst by 2.5. It moved those 15 cases' mean barriers by a mean of 0.16 eV (12% of their mean size). Going from the one k-point to the mesh moved 1309 barriers of voids and vacancies by a mean of 0.05 eV (5% of their mean size), and a 3×3×3 mesh then moved 16 voids' barriers by a mean of 0.02 eV (1% of their mean size). VASP's r²SCAN, on the same structures, differed from 23 barriers by a mean of 0.005 eV (0.5% of their mean size). The test of a top's order left 13 voids' barriers unchanged, 12 of them in metallic glasses. Three more, in trial cells of nitrides, gave no comparison, as the repeat found a lower start. No larger cell was tried.", "the_host": {"cells": "3 periodic cells with no surface, chosen from four or five for a low energy and no strong Bragg peak, though so small a cell can be partly ordered or demixed. Learned potentials quenched them from the melt (NEP89, under 1 GPa, at about 600 K/ps; PET-MAD-S 1.6 at about 300 K/ps), with springs to keep hot anions from pairing. The learned PET-MAD-S 1.6 annealed each briefly and kept whichever of 430 or more local disturbances, swaps of unlike atoms among them, lowered it, and r²SCAN relaxed it to about zero stress. Such a glass can still settle further, and a deposited film can be more porous, less pure or crystalline.", "atoms_in_a_cell": {"N": 56, "Ta": 56}, "in_r²SCAN_without_spin": {"density_g_cm3": 13.41, "one_cell's_rough_bulk_modulus_GPa": 250, "states_at_the_Fermi_level_per_eV_and_atom": 0.26, "mean_Bader_charges_e": {"N": -1.7, "Ta": 1.7}}}, "over_the_voids": {"solution_energy_eV": {"count": 6, "mean": {"PBEsol": 0.78}, "r²SCAN's_standard_error": 0.12, "methods'_agreement_beyond_0.05_eV": {"on_each_member's_sign": {"agree": 6, "disagree": 0}, "on_each_pair's_order": {"agree": 12, "disagree": 1, "too_close_to_tell": 2}}}, "barrier_eV": {"count": 6, "mean": {"r²SCAN": 1.7, "PBEsol": 1.71, "RPBE": 1.5}, "r²SCAN's_standard_error": 0.33, "methods'_agreement_beyond_0.05_eV": {"on_each_member's_sign": {"agree": 6, "disagree": 0}, "on_each_pair's_order": {"agree": 14, "disagree": 1}}}, "top_over_the_element_eV": {"count": 6, "mean": {"r²SCAN": 2.78, "PBEsol": 2.49, "RPBE": 2.66}, "r²SCAN's_standard_error": 0.27, "methods'_agreement_beyond_0.05_eV": {"on_each_member's_sign": {"agree": 6, "disagree": 0}, "on_each_pair's_order": {"agree": 13, "disagree": 1, "too_close_to_tell": 1}}}}, "voids": [{"cell": 1, "solution_energy_eV": {"r²SCAN": 0.76, "PBEsol": 0.36, "RPBE": 0.62}, "barrier_eV": {"r²SCAN": 2.31, "PBEsol": 2.3, "RPBE": 2.18}, "top_over_the_element_eV": {"r²SCAN": 3.08, "PBEsol": 2.65, "RPBE": 2.81}, "end_over_start_eV": {"r²SCAN": 2.09, "PBEsol": 2.05, "RPBE": 2.04}, "barrier_in_VASP_on_the_same_structures_eV": {"r²SCAN": 2.31}, "log10_of_the_hop's_rate_per_s": {"100 °C": {"r²SCAN": -18.4, "PBEsol": -18.1, "RPBE": -16.6, "spread": 1.8}, "400 °C": {"r²SCAN": -4.2, "PBEsol": -4.0, "RPBE": -3.2, "spread": 1.0}}, "in_r²SCAN": {"start's_distance_from_the_void_Å": 0.4, "at_the_start": {"neighbours": {"N": {"count": 1, "shortest_Å": 2.1, "mean_Å": 2.1}, "Ta": {"count": 9, "shortest_Å": 2.57, "mean_Å": 2.96}}, "charge_e": -0.39, "volume_Å³": 15.9, "moment_μB": 0.0}, "host_atoms_displaced_over_1_Å_at_the_start": {"N": 1}, "rise_in_the_cell's_pressure_on_insertion_GPa": 0.7, "estimated_change_at_a_relaxed_volume_eV": {"solution_energy": -0.01, "barrier": -0.05}, "at_the_top": {"neighbours": {"N": {"count": 3, "shortest_Å": 2.09, "mean_Å": 2.26}, "Ta": {"count": 5, "shortest_Å": 2.41, "mean_Å": 2.62}}, "charge_e": -0.12, "volume_Å³": 14.8, "moment_μB": 0.0, "atoms_near": "N 1.87 0.75 0.53; N -0.58 1.40 1.74; N -0.84 1.79 -1.36; Ta 1.83 0.44 -1.50; Ta -2.12 -0.05 -1.24; Ta 0.99 0.10 2.31; Ta -2.11 -0.13 1.72; N -2.37 -1.63 0.22; N -0.64 -1.41 2.53; Ta -1.67 2.46 0.39; N 2.27 -1.54 2.19; Ta -0.52 -1.51 -3.18"}, "moving_most_across_the_top": "the guest", "at_the_end": {"neighbours": {"N": {"count": 3, "shortest_Å": 1.98, "mean_Å": 2.01}, "Ta": {"count": 7, "shortest_Å": 2.43, "mean_Å": 2.79}}, "charge_e": 0.03, "volume_Å³": 13.5, "moment_μB": 0.0}, "jump_Å": 2.18, "neighbours_left_behind": 6, "other_atoms_that_moved_over_1_Å": [], "band": [[0.0, 0.0], [0.1, 0.23], [0.4, 0.78], [1.0, 1.77], [1.5, 2.32], [1.9, 2.19], [2.2, 2.1]], "other_bands'_tops_eV": ["2.32", "2.32", "2.52 (unfinished)", "2.55 (unfinished)", "3.60 (unfinished)"], "moved_with_spin": false, "rise_in_the_cell's_pressure_from_start_to_top_GPa": 1.17}}, {"cell": 1, "solution_energy_eV": {"PBEsol": 0.32, "RPBE": 0.76}, "barrier_eV": {"PBEsol": 2.35, "RPBE": 1.83}, "top_over_the_element_eV": {"PBEsol": 2.67, "RPBE": 2.59}, "end_over_start_eV": {"PBEsol": 2.07}, "log10_of_the_hop's_rate_per_s": {"100 °C": {"r²SCAN": -16.2, "PBEsol": -18.9, "RPBE": -11.8, "spread": 7.1}, "400 °C": {"r²SCAN": -3.0, "PBEsol": -4.5, "RPBE": -0.6, "spread": 3.9}}, "host_settled_by_eV": {"r²SCAN": 0.24}, "in_r²SCAN": {"start's_distance_from_the_void_Å": 0.4, "at_the_start": {"neighbours": {"N": {"count": 3, "shortest_Å": 1.94, "mean_Å": 2.01}, "Ta": {"count": 8, "shortest_Å": 2.69, "mean_Å": 2.96}}, "charge_e": 0.28, "volume_Å³": 12.3, "moment_μB": 0.0}, "host_atoms_displaced_over_1_Å_at_the_start": {}, "rise_in_the_cell's_pressure_on_insertion_GPa": 0.63, "estimated_change_at_a_relaxed_volume_eV": {"solution_energy": -0.01, "barrier": -0.09}, "at_the_top": {"neighbours": {"N": {"count": 1, "shortest_Å": 2.18, "mean_Å": 2.18}, "Ta": {"count": 7, "shortest_Å": 2.43, "mean_Å": 2.74}}, "charge_e": -0.53, "volume_Å³": 16.1, "moment_μB": 0.0, "atoms_near": "N -1.28 0.73 -1.61; Ta 0.79 -1.24 1.93; Ta -2.07 1.41 0.22; Ta 1.27 -0.87 -2.06; N -0.24 -2.01 -1.60; Ta -2.17 -1.16 -1.36; Ta 0.17 2.29 -1.68; Ta 2.60 1.31 -0.31; N 2.71 -1.08 -0.70; Ta -2.34 -1.31 1.56; N -0.87 3.08 -0.06; N -2.54 0.69 2.04; N 0.07 -0.06 3.34; N 2.27 1.96 1.59; N -0.85 -2.58 2.16"}, "moving_most_across_the_top": "the guest", "at_the_end": {"neighbours": {"N": {"count": 2, "shortest_Å": 2.08, "mean_Å": 2.15}, "Ta": {"count": 7, "shortest_Å": 2.43, "mean_Å": 2.76}}, "charge_e": -0.43, "volume_Å³": 15.9, "moment_μB": 0.0}, "jump_Å": 2.81, "neighbours_left_behind": 7, "other_atoms_that_moved_over_1_Å": ["N 2.0", "Ta 1.2"], "band": [[0.0, 0.0], [0.3, 0.16], [0.5, 0.4], [0.6, 1.1], [0.7, 1.58], [0.7, 1.36], [1.1, 1.46], [1.6, 1.93], [2.1, 2.18], [2.5, 2.2], [2.8, 1.94]], "other_bands'_tops_eV": ["2.22", "2.23", "2.66 (unfinished)", "3.61 (unfinished)", "4.31 (unfinished)"], "moved_with_spin": false, "rise_in_the_cell's_pressure_from_start_to_top_GPa": 1.52}}, {"cell": 2, "solution_energy_eV": {"PBEsol": 0.82, "RPBE": 1.26}, "barrier_eV": {"PBEsol": 2.65, "RPBE": 2.39}, "top_over_the_element_eV": {"PBEsol": 3.47, "RPBE": 3.64}, "end_over_start_eV": {"PBEsol": 1.48, "RPBE": 1.15}, "log10_of_the_hop's_rate_per_s": {"100 °C": {"r²SCAN": -22.6, "PBEsol": -22.9, "RPBE": -19.4, "spread": 3.5}, "400 °C": {"r²SCAN": -6.5, "PBEsol": -6.7, "RPBE": -4.7, "spread": 2.0}}, "in_r²SCAN": {"start's_distance_from_the_void_Å": 2.9, "at_the_start": {"neighbours": {"N": {"count": 3, "shortest_Å": 1.96, "mean_Å": 2.05}, "Ta": {"count": 8, "shortest_Å": 2.49, "mean_Å": 2.93}}, "charge_e": 0.23, "volume_Å³": 12.3, "moment_μB": 0.0}, "host_atoms_displaced_over_1_Å_at_the_start": {}, "rise_in_the_cell's_pressure_on_insertion_GPa": 0.9, "estimated_change_at_a_relaxed_volume_eV": {"solution_energy": -0.02, "barrier": -0.05}, "at_the_top": {"neighbours": {"N": {"count": 4, "shortest_Å": 1.96, "mean_Å": 2.12}, "Ta": {"count": 8, "shortest_Å": 2.51, "mean_Å": 2.91}}, "charge_e": 0.35, "volume_Å³": 10.6, "moment_μB": 0.0, "atoms_near": "N -0.81 -0.58 -1.68; N 0.74 -1.89 0.41; N 1.28 0.94 1.51; N -1.41 0.56 1.66; Ta 2.24 -0.91 -0.69; Ta -0.32 2.33 1.01; Ta -1.22 1.32 -1.88; Ta 0.29 -0.56 2.55; Ta -0.17 -2.54 -1.50; N -2.32 2.08 -0.41; Ta 0.94 -0.16 -3.06; Ta 1.42 2.81 -1.12; Ta -0.77 -3.00 1.56; Ta -2.95 -0.74 1.84"}, "moving_most_across_the_top": "the guest", "at_the_end": {"neighbours": {"N": {"count": 3, "shortest_Å": 2.04, "mean_Å": 2.09}, "Ta": {"count": 7, "shortest_Å": 2.62, "mean_Å": 2.8}}, "charge_e": 0.21, "volume_Å³": 11.7, "moment_μB": 0.0}, "jump_Å": 3.33, "neighbours_left_behind": 8, "other_atoms_that_moved_over_1_Å": ["Ta 2.0", "N 1.1"], "band": [[0.0, 0.0], [0.4, 0.19], [1.1, 0.55], [1.6, 0.23], [1.9, 0.6], [2.4, 1.81], [2.7, 2.61], [3.0, 2.27], [3.2, 1.71], [3.3, 1.38], [3.3, 1.27]], "other_bands'_tops_eV": ["2.95 (unfinished)", "5.37 (unfinished)"], "proposed_paths_that_gave_no_band": 2, "moved_with_spin": false, "rise_in_the_cell's_pressure_from_start_to_top_GPa": 0.96}}, {"cell": 2, "solution_energy_eV": {"PBEsol": 1.13, "RPBE": 1.54}, "barrier_eV": {"PBEsol": 0.53, "RPBE": 0.33}, "top_over_the_element_eV": {"PBEsol": 1.66, "RPBE": 1.87}, "end_over_start_eV": {"PBEsol": 0.35, "RPBE": 0.09}, "log10_of_the_hop's_rate_per_s": {"100 °C": {"r²SCAN": 5.7, "PBEsol": 5.8, "RPBE": 8.4, "spread": 2.7}, "400 °C": {"r²SCAN": 9.1, "PBEsol": 9.2, "RPBE": 10.6, "spread": 1.5}}, "in_r²SCAN": {"start's_distance_from_the_void_Å": 3.0, "at_the_start": {"neighbours": {"N": {"count": 3, "shortest_Å": 1.9, "mean_Å": 1.96}, "Ta": {"count": 7, "shortest_Å": 2.63, "mean_Å": 2.93}}, "charge_e": 0.53, "volume_Å³": 11.3, "moment_μB": 0.0}, "host_atoms_displaced_over_1_Å_at_the_start": {}, "rise_in_the_cell's_pressure_on_insertion_GPa": 1.0, "estimated_change_at_a_relaxed_volume_eV": {"solution_energy": -0.02, "barrier": 0.0}, "at_the_top": {"neighbours": {"N": {"count": 3, "shortest_Å": 2.08, "mean_Å": 2.19}, "Ta": {"count": 10, "shortest_Å": 2.59, "mean_Å": 3.07}}, "charge_e": 0.4, "volume_Å³": 11.7, "moment_μB": 0.0}, "moving_most_across_the_top": "the guest", "at_the_end": {"neighbours": {"N": {"count": 2, "shortest_Å": 1.97, "mean_Å": 1.98}, "Ta": {"count": 7, "shortest_Å": 2.64, "mean_Å": 2.81}}, "charge_e": 0.25, "volume_Å³": 11.8, "moment_μB": 0.0}, "jump_Å": 3.36, "neighbours_left_behind": 9, "other_atoms_that_moved_over_1_Å": [], "band": [[0.0, 0.0], [0.4, 0.03], [1.0, 0.07], [1.4, -0.02], [2.1, 0.14], [2.7, 0.46], [3.4, 0.22]], "band's_warnings": ["neb_end_point"], "other_bands'_tops_eV": ["0.48", "1.54 (unfinished)", "2.40 (unfinished)", "2.67 (unfinished)"], "moved_with_spin": false, "rise_in_the_cell's_pressure_from_start_to_top_GPa": -0.03}}, {"cell": 3, "solution_energy_eV": {"PBEsol": 1.04, "RPBE": 1.42}, "barrier_eV": {"PBEsol": 1.3, "RPBE": 1.23}, "top_over_the_element_eV": {"PBEsol": 2.34, "RPBE": 2.65}, "end_over_start_eV": {"PBEsol": 1.11, "RPBE": 0.93}, "log10_of_the_hop's_rate_per_s": {"100 °C": {"r²SCAN": -8.3, "PBEsol": -4.7, "RPBE": -3.8, "spread": 4.5}, "400 °C": {"r²SCAN": 1.4, "PBEsol": 3.4, "RPBE": 3.9, "spread": 2.5}}, "in_r²SCAN": {"start's_distance_from_the_void_Å": 1.0, "at_the_start": {"neighbours": {"N": {"count": 3, "shortest_Å": 1.89, "mean_Å": 2.01}, "Ta": {"count": 8, "shortest_Å": 2.6, "mean_Å": 2.98}}, "charge_e": 0.38, "volume_Å³": 11.6, "moment_μB": 0.0}, "host_atoms_displaced_over_1_Å_at_the_start": {}, "rise_in_the_cell's_pressure_on_insertion_GPa": 0.86, "estimated_change_at_a_relaxed_volume_eV": {"solution_energy": -0.01, "barrier": -0.02}, "at_the_top": {"neighbours": {"N": {"count": 3, "shortest_Å": 1.89, "mean_Å": 2.01}, "Ta": {"count": 8, "shortest_Å": 2.57, "mean_Å": 2.89}}, "charge_e": 0.45, "volume_Å³": 10.6, "moment_μB": 0.0}, "moving_most_across_the_top": "the guest", "at_the_end": {"neighbours": {"N": {"count": 3, "shortest_Å": 1.83, "mean_Å": 2.08}, "Ta": {"count": 7, "shortest_Å": 2.39, "mean_Å": 2.72}}, "charge_e": -0.11, "volume_Å³": 11.9, "moment_μB": 0.0}, "jump_Å": 3.32, "neighbours_left_behind": 8, "other_atoms_that_moved_over_1_Å": [], "band": [[0.0, 0.0], [0.6, 0.27], [1.3, 0.64], [1.9, 1.2], [2.5, 1.52], [3.1, 1.27], [3.3, 1.2]], "other_bands'_tops_eV": ["1.52", "2.43 (unfinished)", "2.78 (unfinished)", "2.78 (unfinished)"], "moved_with_spin": false, "rise_in_the_cell's_pressure_from_start_to_top_GPa": 0.6}}, {"cell": 3, "solution_energy_eV": {"r²SCAN": 1.32, "PBEsol": 1.02, "RPBE": 1.4}, "barrier_eV": {"r²SCAN": 0.98, "PBEsol": 1.12, "RPBE": 1.01}, "top_over_the_element_eV": {"r²SCAN": 2.29, "RPBE": 2.41}, "end_over_start_eV": {"r²SCAN": 0.47, "PBEsol": 0.81, "RPBE": 0.47}, "log10_of_the_hop's_rate_per_s": {"100 °C": {"r²SCAN": -0.3, "PBEsol": -2.3, "RPBE": -0.7, "spread": 2.0}, "400 °C": {"r²SCAN": 5.8, "PBEsol": 4.7, "RPBE": 5.6, "spread": 1.1}}, "host_settled_by_eV": {"r²SCAN": 0.29}, "in_r²SCAN": {"start's_distance_from_the_void_Å": 0.4, "at_the_start": {"neighbours": {"N": {"count": 3, "shortest_Å": 1.91, "mean_Å": 2.0}, "Ta": {"count": 8, "shortest_Å": 2.63, "mean_Å": 2.93}}, "charge_e": 0.41, "volume_Å³": 11.1, "moment_μB": 0.0}, "host_atoms_displaced_over_1_Å_at_the_start": {}, "rise_in_the_cell's_pressure_on_insertion_GPa": 1.03, "estimated_change_at_a_relaxed_volume_eV": {"solution_energy": -0.1, "barrier": -0.12}, "at_the_top": {"neighbours": {"N": {"count": 4, "shortest_Å": 1.84, "mean_Å": 2.0}, "Ta": {"count": 7, "shortest_Å": 2.43, "mean_Å": 2.93}}, "charge_e": 0.54, "volume_Å³": 10.3, "moment_μB": 0.0}, "moving_most_across_the_top": "the guest", "at_the_end": {"neighbours": {"N": {"count": 2, "shortest_Å": 1.93, "mean_Å": 1.94}, "Ta": {"count": 5, "shortest_Å": 2.39, "mean_Å": 2.65}}, "charge_e": 0.0, "volume_Å³": 12.4, "moment_μB": 0.0}, "jump_Å": 3.85, "neighbours_left_behind": 10, "other_atoms_that_moved_over_1_Å": ["N 1.1"], "band": [[0.0, 0.0], [0.8, 0.46], [1.7, 1.0], [2.5, 0.71], [2.7, 0.81], [3.2, 0.77], [3.9, 0.53]], "other_bands'_tops_eV": ["1.23", "1.67 (unfinished)", "1.67 (unfinished)", "2.40 (unfinished)"], "moved_with_spin": false, "rise_in_the_cell's_pressure_from_start_to_top_GPa": 0.93}}], "run_times": ["a search for paths on the learned potential PET-MAD-S 1.6 (113 atoms): 2,846 s on 16 vCPUs (Intel Xeon).", "r²SCAN relaxations and elastic bands in our DFT code, for a guest in a void, 12 runs (113 atoms): 47 to 102 s each on one H200.", "searches for saddles and their ends with the learned potential PET-MAD, and not DFT, 6 runs (113 atoms): 1,175 to 2,633 s each on 16 vCPUs (AMD EPYC, Intel Xeon).", "searches for lower electronic states, and single points in r²SCAN, PBEsol and RPBE, in our DFT code, 9 runs (112 to 113 atoms): 40 to 150 s each on one H200.", "r²SCAN relaxation of an element's crystal in our DFT code (1 atoms): 9 s on 8 vCPUs (AMD EPYC).", "PBEsol relaxation of an element's crystal in our DFT code (1 atoms): 7 s on 8 vCPUs (AMD EPYC).", "RPBE relaxation of an element's crystal in our DFT code (1 atoms): 8 s on 8 vCPUs (AMD EPYC).", "searches for lower electronic states, and single points in r²SCAN, PBEsol and RPBE, in our DFT code, 2 runs (112 atoms): 44 s each on one H100."]}